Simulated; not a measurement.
{"formula": "WS2", "space_group": "P6_3/mmc", "property": "point defect", "of": {"defect": "interstitial Cl"}, "method": {"name": "HSE06 supercell at one k-point, with the atoms relaxed from where r²SCAN+rVV10 left them after a search in PBEsol, and corrected for its size, with r²SCAN+rVV10's changes of energy in a larger supercell of 114 atoms", "program": "VASP 6.6.1, with our DFT code for the band gap and the permittivities, and pydefect 0.10.1 for the correction", "known_error": "This sort of defect wasn't checked systematically, but donors' levels deeper than 0.1 eV were 0.3 eV from measured ones on average, and anion vacancies' 0.5 eV; those tests had no larger supercell and no relaxation in the hybrid. This method failed a later check on impurities of many sorts, though it would have passed without the cases in Ge. It missed 11 of 52 measured levels, and we allowed at most a fifth. With each missed one put at a band edge, it was off by 17% of the gap on average, and a guess of mid-gap by 24%. That leaves out 54 more, which it hadn't settled or hadn't been run for. Of the 33 in hosts other than Ge it missed 2, and was off by 9%, against that guess's 24%."}, "notes": ["Charges from +1 to −1 were calculated, in a supercell of 54 atoms whose images lie 9.5 Å apart. There, at one mean-value k-point, away from Γ, VASP relaxed eleven defect structures with PBEsol, and then, with r²SCAN+rVV10, the best at each charge that the defect held. A relaxation stops, often at its first step in the second functional, once it is predicted to gain under 4 meV more in the first or 8 meV in the second, and that gain is counted. One that runs out of steps may have up to 50 meV left. The size correction (after Kumagai and Oba) uses a static permittivity of 5.4 to 13.3 by axis.", "Only its likeliest places were calculated, so a lower one may have been missed. Only the nearest neighbours are listed, so longer bonds may be left out.", "The remaining notes are on the crystal's structure and ground state.", "The gap in r²SCAN+rVV10 is typically 20 to 30% too narrow, by our tests."], "values": {"host_band_gap_eV": 1.59, "stable_charges": [1, -1], "transition_levels": [{"charges": "+1/-1", "above_valence_band_eV": 0.45, "below_conduction_band_eV": 1.13}]}, "structure": {"cell": {"a": 3.17, "c": 12.492}, "sites": [["W", "2c", "1/3", "2/3", 0.25], ["S", "4f", "1/3", "2/3", 0.6249]], "relaxed_in": "r²SCAN+rVV10", "starting_structure": "a measured one from the Crystallography Open Database"}, "ground_state": {"method": "r²SCAN+rVV10", "program": "our DFT code", "energy_above_hull_meV_per_atom": 0, "magnetic_order": "none"}, "notes_on_the_results": {"notes": ["VASP then relaxed the perfect cell and three of the defect's structures in HSE06, on the same lattice but without dispersion forces. The perfect cell's atoms moved by up to 0.02 Å, which gained 0.13 eV, and the defect's structures were given the same moves beforehand. The valence-band top is the perfect cell's highest level, moved by r²SCAN's step from its k-point to the true top. The gap of 1.59 eV is HSE06's by our DFT code on r²SCAN's structure, plus the 0.01 eV by which relaxing widened it at the cell's k-point. These values leave out spin–orbit coupling, which narrows the ground state's gap by 0.05 eV.", "With r²SCAN+rVV10, VASP also relaxed the states that are stable or nearly so in a larger supercell, of 114 atoms whose images lie 13.8 Å apart, and corrected them likewise. That changed their energies by +0.04 eV at +1, +0.07 eV at 0 and +0.23 eV at −1. HSE06 wasn't run in that cell, and its energies at those charges are given the same changes.", "As the Fermi level rises through the gap, the defect's charge goes from +1 to −1. (+1/−1) lies 0.45 eV above the valence-band top and 1.13 eV below the conduction-band bottom. It takes more than one electron at once (negative U), and there the charge 0 lies 0.36 eV higher by a hydrogen-like estimate.", "Counting from the valence-band top, the study from r²SCAN+rVV10's energies, in HSE06's gap of 1.58 eV on r²SCAN's structure, has (+1/−1) at 0.40 eV.", "At a charge of −1, it has 6 S at 2.63 Å. At a charge of +1, it has 1 S at 1.91 Å.", "The defect's own relaxation in HSE06 gained 0.02 eV at +1, 0.01 eV at 0 and 0.01 eV at −1.", "The functionals r²SCAN+rVV10 and HSE06 agree that this defect can turn positive (a donor level) or negative (an acceptor level), and that it is stable at a charge of +1 and −1. A level counts here however deep it is, and needn't dope the crystal. The one level that can be compared is (+1/−1): r²SCAN+rVV10 and HSE06 put it 25% and 28% of the way up their gaps, and differ by 3% of the gap. These results aren't independent: the hybrid starts from r²SCAN+rVV10's structures and spins and tries no other charge, and r²SCAN+rVV10 takes HSE06's band edges. The defect wasn't calculated in DD-RSH-CAM.", "Across a series of dopants between the atoms in this crystal, r²SCAN+rVV10, HSE06 and DD-RSH-CAM only partly agree on the trend of the levels that all three give as values. Among 6 dopants, 10 pairs of those levels have the same charges and lie at least 5% of the gap apart in some functional, and all three put 7 of these pairs in the same order. That leaves out any level that one of them doesn't settle, on which they may agree less. On whether a dopant can turn positive, negative, both or neither anywhere in the gap, they agree for 10 of the 11 whose stable charges all three give."]}, "run_times": {"this_property": ["Our DFT code, r²SCAN single point, 2 runs (6 atoms): 5 s (98 k-points) and 5 s (432 k-points) on 4 vCPUs (AMD EPYC).", "Our DFT code, r²SCAN single point with band energies, 4 runs (6 atoms): from 4 s (98 k-points, bands at 7 k-points) to 5 s (98 k-points, bands at 21 k-points) on 4 vCPUs (AMD EPYC), summing to 18 s.", "Our DFT code, HSE06 single point with band energies (6 atoms, 243 k-points, bands at 4 k-points): 33 s on 16 vCPUs (AMD EPYC).", "Our DFT code, r²SCAN DFPT Γ-point phonons, permittivity and Born charges with their ground state (6 atoms, 243 k-points, further k-points of its own for the field's response): 18 s on 16 vCPUs (AMD EPYC).", "pydefect, finite-size charge corrections, 15 runs: 2 to 4 s each on 4 vCPUs (AMD EPYC), summing to 44 s.", "Its runs, timed or not, include those on the perfect crystal, and the semilocal search for the defect's structures."]}}